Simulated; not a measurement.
{"formula": "V12MoSn3", "space_group": "Pmmm", "property": "a calculation that gave no result", "of": {"calculation": "the spins' linear response", "settings": {"transition": "Néel", "functional": "r2SCAN"}}, "method": {"name": "the spins' linear response, for the crystal as relaxed in r²SCAN", "program": "dft"}, "caution": "The crystal's structure or ground state is in some doubt; see the notes after the results.", "structure": {"cell": {"a": 4.911, "b": 4.929, "c": 9.801}, "sites": [["V", "2i", 0.26, 0, 0], ["V", "2j", 0.2507, 0, 0.5], ["V", "2r", 0, 0.5, 0.1176], ["V", "2r", 0, 0.5, 0.3717], ["V", "4v", 0.5, 0.2592, 0.2408], ["Mo", "1f", 0.5, 0.5, 0], ["Sn", "1h", 0.5, 0.5, 0.5], ["Sn", "2q", 0, 0, 0.2489]], "relaxed_in": "r²SCAN", "starting_structure": "a calculated one from the Alexandria database"}, "ground_state": {"method": "r²SCAN", "program": "dft", "energy_above_hull_meV_per_atom": 44, "magnetic_order": "antiferromagnetic"}, "notes_on_the_results": {"notes": ["The calculation in r²SCAN gave no ordering temperature. The response didn't end in the time that it was given, so there are no values.", "The remaining notes are on the crystal's structure and ground state.", "DFT often gives a metal weak moments that the real one lacks, so this one's may not be real.", "In its magnetic order, a distortion strains the crystal by up to 0.3% and shifts atoms by up to 0.02 Å, which is averaged out in the structure that is given."]}, "run_times": {"this_calculation": ["r²SCAN single point (16 atoms, 64 k-points, spin-polarised, light settings): 38 s on 4 vCPUs (AMD EPYC).", "r²SCAN single point with exchange couplings, unfinished (16 atoms, 432 k-points, spin-polarised): 5.0 h on 16 vCPUs (Intel Xeon).", "Together these used 80 vCPU-hours."]}}